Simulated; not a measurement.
{"formula": "WMoTe2S2", "space_group": "P-6m2", "property": "dielectric response", "method": {"name": "r²SCAN perturbation theory for the field, and r²SCAN+rVV10 finite displacements for the vibrations, at 0 K", "program": "dft", "known_error": "In our tests against measurements, in r²SCAN, electronic permittivities were typically 5% off (81 crystals)."}, "notes": ["HSE06, or a U, can also open a gap in a crystal that is really a metal, and an insulator's response then doesn't apply to it.", "The remaining notes are on the crystal's structure and ground state.", "The ground state's two gaps alone don't show whether spin–orbit coupling has inverted the bands."], "caution": "The crystal's structure or ground state is in some doubt; see the notes after the results.", "structure": {"cell": {"a": 3.334, "c": 13.416}, "sites": [["W", "1a", 0, 0, 0], ["Mo", "1d", "1/3", "2/3", 0.5], ["Te", "2g", 0, 0, 0.3601], ["S", "2h", "1/3", "2/3", 0.1126]], "relaxed_in": "r²SCAN+rVV10", "starting_structure": "a calculated one from the Alexandria database"}, "values": {"static_permittivity": null, "electronic_permittivity": null, "ionic_permittivity": null, "refractive_index": null, "principal_refractive_indices": null, "birefringence": null, "reflectance_below_the_gap": null, "electronic_polarisability_Å3_per_formula_unit": null, "static_permittivity_tensor": null, "electronic_permittivity_tensor": null, "born_charges_e": null, "infrared_active_frequencies_cm-1": null, "permittivity_that_each_adds": null, "other_optical_frequencies_cm-1": null, "highest_polar_longitudinal_frequency_cm-1": null}, "ground_state": {"method": "r²SCAN+rVV10", "program": "dft", "energy_above_hull_meV_per_atom": 90, "magnetic_order": "none"}, "notes_on_the_results": {"notes": ["No permittivity is given. In r²SCAN+rVV10 the crystal has no gap, so it screens a steady field completely.", "The crystal has no gap in r²SCAN+rVV10, and a separate run found one of 0.13 eV in HSE06. Band gap in HSE06, with spin–orbit coupling: 0.11 eV, against 0.13 eV without it. With it the least direct gap is 0.20 eV.", "The remaining notes are on the crystal's structure and ground state.", "The ground state's bands, in r²SCAN+rVV10, touch or overlap only slightly, and that functional can close a real gap."]}}